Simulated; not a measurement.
{"formula": "La6FeRh2", "space_group": "P2_1/c", "property": "relaxed structure and formation energy", "method": {"name": "r²SCAN", "program": "dft", "known_error": "On alloys and other crystals with few anions or none in our tests, it missed measured formation enthalpies by 0.05 eV per atom and volumes by 1.5% on average. Its competing phases and elements may have used any of our builds. Put on one zero, their energies agreed within 0.13 meV per atom in nine of ten, but about one magnetic run in fifty ended in another state."}, "notes": ["A learned potential took the relaxation's first steps, and DFT finished it. No distortion of lower symmetry was looked for, except any that an order of spins or orbitals brings, so the crystal may be unstable against one.", "The hull is built from a list of measured and predicted phases of these elements, in the same method. Most of those were relaxed by a learned potential and then loosely by DFT, which in a few left the potential's cell as it was.", "In our tests the cohesive energies of 22 transition metals missed by 0.4 eV per atom on average, and a compound carries its elements' errors in proportion.", "The states at the Fermi level are averaged over about 0.1 eV.", "A label such as La1 counts that element's sites, in the structure's order.", "The formation energy is relative to double hcp La, ferromagnetic bcc Fe and fcc Rh.", "Our list of phases has no other structure of this formula, so none was compared.", "r²SCAN puts the magnetic metals Cr, Fe and Co too low in energy beside many of their compounds, so one that has been made can seem unstable, most of all where that element is among its competing phases. In our tests, the formation energies of CoSb, Co₂P, Zr₂Co, HfCo₂, FeGe, FeSi and Cr₃Si lay about 0.1 to 0.2 eV per atom above measured ones, but those of Pt's alloys with Cr or Fe (CrPt₃, FePt, FePt₃ and Fe₃Pt) lay about as far below."], "values": {"formation_energy_eV_per_atom": -0.287, "energy_above_hull_meV_per_atom": 136, "cohesive_energy_eV_per_atom": 4.64, "band_gap_eV": 0.0, "states_at_fermi_level_per_eV_per_atom": 0.82, "unenhanced_sommerfeld_coefficient_mJ_per_K2_per_mol_of_atoms": 1.94, "density_g_per_cm3": 6.85, "volume_Å3_per_atom": 29.51, "magnetic_order": "none", "dimensions_of_bonding": 3, "is_polar": false, "nearest_neighbours_Å": {"La–Fe": 2.6, "La–Rh": 2.82}, "neighbours": {"La1": "1 Fe at 2.80 Å, 2 Rh at 2.82 and 2.89 Å and 11 La at 3.78 to 4.21 Å", "La2": "1 Fe at 2.71 Å, 2 Rh at 2.94 and 3.13 Å and 11 La at 3.68 to 4.14 Å [1 more Rh at 4.09 Å]", "La3": "1 Fe at 2.60 Å, 3 Rh (1 at 2.90, 1 at 3.27 and 1 at 3.39 Å) and 9 La at 3.68 to 3.97 Å", "Fe": "6 La (2 at 2.60, 2 at 2.71 and 2 at 2.80 Å) [octahedron]", "Rh": "7 La at 2.82 to 3.39 Å"}, "lowest_mixture_of_other_formulas": [{"formula": "La7Rh3", "space_group": "P6_3mc", "share_of_atoms": 0.741, "formation_energy_eV_per_atom": -0.572, "structure_is_from": "the Materials Project"}, {"formula": "La", "share_of_atoms": 0.148}, {"formula": "Fe", "share_of_atoms": 0.111}], "energy_above_that_mixture_meV_per_atom": 136}, "structure": {"cell": {"a": 6.851, "b": 7.42, "c": 12.283, "beta": 121.69}, "sites": [["La", "4e", 0.0819, 0.0669, 0.2449], ["La", "4e", 0.255, 0.6942, 0.0803], ["La", "4e", 0.3744, 0.1739, 0.0632], ["Fe", "2a", 0, 0, 0], ["Rh", "4e", 0.3125, 0.1057, 0.7741]], "relaxed_in": "r²SCAN", "before_relaxation": {"source": "a calculated one from the Alexandria database", "space_group": "P2_1/c", "cell": {"a": 6.827, "b": 7.491, "c": 12.109, "beta": 121.52}, "sites": [["La", "4e", 0.0863, 0.0558, 0.2454], ["La", "4e", 0.2456, 0.6882, 0.075], ["La", "4e", 0.3845, 0.1754, 0.0648], ["Fe", "2a", 0, 0, 0], ["Rh", "4e", 0.3178, 0.1114, 0.7715]]}}, "notes_on_the_results": {"notes": ["No lower state came from starting with parallel or opposed spins. The first, coarse run had moments, which died in the relaxation."]}, "run_times": {"relaxation_and_ground_state": ["The learned potential PET-OMat, first guess at the structure, which DFT may not use (18 atoms): 10 s on 4 vCPUs (AMD EPYC).", "r²SCAN single point (18 atoms, 24 k-points, spin-polarised): 2.9 min on 4 vCPUs (Intel Xeon).", "r²SCAN single point, 39 runs: from 11 s (18 atoms, 72 k-points, light settings) to 9.1 min (36 atoms, 36 k-points, spin-polarised, light settings) on 16 vCPUs, summing to 79 min.", "r²SCAN relaxation, 8 runs (18 atoms, 72 k-points, spin-polarised): from 4.0 min to 11 min (both of those: 10 steps) on 16 vCPUs (Intel Xeon), summing to 64 min.", "r²SCAN single point with band energies (18 atoms, 90 k-points, bands at 159 k-points): 58 s on 16 vCPUs (Intel Xeon).", "Together these used 38 vCPU-hours."]}}